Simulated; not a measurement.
{"formula": "ScRhO3", "space_group": "Pnma", "property": "orbital make-up of the electronic states", "method": {"name": "r²SCAN, with Löwdin's projections of the states", "program": "our DFT code", "known_error": "In our tests on 61 crystals, our DFT code and VASP agreed within 0.05 eV on a centre and 1 point on a share nine times in ten, but another choice of orbitals often changes a share by 10 to 60% of itself, and typically moves a centre by 0.1 eV, or by 0.3 for an early metal's d and 0.7 for a metal's p."}, "notes": ["Our DFT code projects the states on free atoms' orbitals, made orthogonal by Löwdin's method, and our own script averages over energy, so counts and shares are approximate.", "A shell's centre is the mean energy of the middle 80% of its filled states, over all its element's atoms, and its marks are the means around their 10% and 90% points. Its count includes its share of the bonds, so a formally empty shell has one too.", "What a shell has below the lowest energy that is counted, as in the 2s bands of N, O and F, is left out, so its count can be short.", "Energies are from the valence-band top, and states are counted down to −12 eV. A shell may have gaps between its marks, so its centre is a mean and needn't be a level. Weight in a distant band can pull a mark far out, and the centre too.", "The shares of the highest filled and the lowest empty state are means over any states that are degenerate with them. Those within 0.3 eV can differ, since a flatter band nearby can outweigh that state.", "The rest of the states lies in shells that aren't named, such as most elements' outer s, or in no orbital, as between the atoms. Most metals' empty p shells aren't projected on, so their neighbours' counts and shares take in part of that weight.", "The d shell of Sc is wide enough to take in part of the neighbours' states, so its weight in the filled states can be too high.", "The remaining notes are on the crystal's structure and ground state.", "In our tests on compounds of Rh, Ir, Pd, Pt or Au with oxygen or a halogen, the gap in r²SCAN was typically 30 to 50% narrower than HSE06's, which may itself be too wide."], "caution": "The crystal's structure or ground state is in some doubt; see the notes after the results.", "structure": {"cell": {"a": 5.48, "b": 7.48, "c": 5.061}, "sites": [["Sc", "4c", 0.082, 0.25, 0.4653], ["Rh", "4a", 0, 0, 0], ["O", "4c", 0.4304, 0.25, 0.6536], ["O", "8d", 0.1857, 0.5768, 0.6751]], "relaxed_in": "r²SCAN", "starting_structure": "a calculated one from the Materials Project"}, "values": {"filled_shells": {"Sc 3d": {"electrons_per_atom": 1.2, "centre_eV": -4.49, "lower_mark_eV": -6.6, "upper_mark_eV": -1.4}, "Rh 4d": {"electrons_per_atom": 7.3, "centre_eV": -2.82, "lower_mark_eV": -6.6, "upper_mark_eV": -0.4}, "O 2p": {"electrons_per_atom": 4.9, "centre_eV": -4.46, "lower_mark_eV": -6.7, "upper_mark_eV": -1.7}}, "shares_within_0.3_eV_of_the_valence_band_top_percent": {"Rh 4d": 60, "O 2p": 35, "Sc 3d": 3, "the rest": 2}, "shares_within_0.3_eV_of_the_conduction_band_bottom_percent": {"Rh 4d": 62, "O 2p": 23, "Sc 3d": 6, "the rest": 9}, "shares_of_the_highest_filled_state_percent": {"Rh 4d": 57, "O 2p": 41, "the rest": 2}, "shares_of_the_lowest_empty_state_percent": {"Rh 4d": 64, "O 2p": 21, "Sc 3d": 5, "the rest": 10}}, "ground_state": {"method": "r²SCAN", "program": "our DFT code", "energy_above_hull_meV_per_atom": 22, "magnetic_order": "none"}, "notes_on_the_results": {"notes": ["The remaining notes are on the crystal's structure and ground state.", "Another structure of this formula, one from the Materials Project in space group P2_1/c, lies 20 meV per atom below the crystal."]}, "run_times": {"this_property": ["Our DFT code, r²SCAN single point with density of states (20 atoms, 100 k-points, 880-point k-mesh for the density of states): 27 s on 16 vCPUs (AMD EPYC)."]}}